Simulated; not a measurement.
{"formula": "KTlPb2Cl8", "space_group": "P2/m", "property": "relaxed structure and formation energy", "method": {"name": "r²SCAN+rVV10", "program": "dft"}, "notes": ["A learned potential took the relaxation's first steps, and DFT finished it. No distortion of lower symmetry was looked for, except any that an order of spins or orbitals brings, so the crystal may be unstable against one.", "The values with spin–orbit coupling rest on a further run, with no atom moved. All the others leave it out. In our tests on four compounds of Pb, formation energies lay 0.12 eV per atom below measured enthalpies on average without the coupling, and 0.03 below with it.", "The hull is built from a list of measured and predicted phases of these elements, in the same method. Most of those were relaxed by a learned potential and then loosely by DFT, which in a few left the potential's cell as it was.", "Without spin–orbit coupling, which lowers free atoms of Tl, Pb, Bi and Po, the cohesive energy is too high.", "A label such as Cl1 counts that element's sites, in the structure's order.", "The formation energy is relative to bcc K, hcp Tl, fcc Pb and Cl₂ molecules.", "Our list of phases has no other structure of this formula, so none was compared.", "The gap of a halide in r²SCAN+rVV10 is typically 25 to 35% too narrow, by our tests."], "structure": {"cell": {"a": 6.42, "b": 8.657, "c": 6.604, "beta": 90.6}, "sites": [["K", "1a", 0, 0, 0], ["Tl", "1b", 0, 0.5, 0], ["Pb", "2l", 0.5, 0.2524, 0.5], ["Cl", "2m", 0.2606, 0, 0.6252], ["Cl", "2n", 0.2224, 0.5, 0.6655], ["Cl", "4o", 0.2449, 0.2849, 0.1389]], "relaxed_in": "r²SCAN+rVV10", "before_relaxation": {"source": "a calculated one from the Alexandria database", "space_group": "P2/m", "cell": {"a": 6.54, "b": 8.83, "c": 6.802, "beta": 90.98}, "sites": [["K", "1a", 0, 0, 0], ["Tl", "1b", 0, 0.5, 0], ["Pb", "2l", 0.5, 0.2521, 0.5], ["Cl", "2m", 0.2771, 0, 0.6391], ["Cl", "2n", 0.238, 0.5, 0.6794], ["Cl", "4o", 0.2329, 0.2854, 0.1528]]}}, "values": {"formation_energy_eV_per_atom": -1.379, "energy_above_hull_meV_per_atom": 65, "cohesive_energy_eV_per_atom": 3.04, "band_gap_eV": 1.7, "gap_is_direct": false, "least_direct_gap_eV": 1.85, "density_g_per_cm3": 4.26, "volume_Å3_per_atom": 30.59, "magnetic_order": "none", "formation_energy_with_spin_orbit_eV_per_atom": -1.319, "band_gap_with_spin_orbit_eV": 1.66, "least_direct_gap_with_spin_orbit_eV": 1.81, "dimensions_of_bonding": 3, "is_polar": false, "nearest_neighbours_Å": {"Tl–Cl": 2.6, "Pb–Cl": 2.8, "K–Cl": 3.0}, "neighbours": {"K": "6 Cl (2 at 3.00 and 4 at 3.06 Å) [KCl₆ octahedron, angles 73 to 107°]", "Tl": "6 Cl (4 at 2.60 and 2 at 2.64 Å) [TlCl₆ octahedron]", "Pb": "6 Cl (2 at 2.80, 2 at 2.89 and 2 at 3.00 Å) [PbCl₆ octahedron, angles 77 to 98°]", "Cl1": "2 Pb at 2.80 Å and 1 K at 3.00 Å", "Cl2": "1 Tl at 2.64 Å and 2 Pb at 3.00 Å", "Cl3": "1 Tl at 2.60 Å, 1 Pb at 2.89 Å and 1 K at 3.06 Å"}, "lowest_mixture_of_other_formulas": [{"formula": "PbCl2", "space_group": "Pnma", "share_of_atoms": 0.5, "formation_energy_eV_per_atom": -1.464, "structure_is_from": "the Materials Project"}, {"formula": "KTlCl4", "space_group": "I4_1/a", "share_of_atoms": 0.5, "formation_energy_eV_per_atom": -1.424, "structure_is_from": "the Materials Project"}], "energy_above_that_mixture_meV_per_atom": 65}, "notes_on_the_results": {"notes": ["Through its 6 Cl, Tl shares corners with 8 Pb. Through its 6 Cl, Pb shares edges with 2 Pb, and corners with 4 Tl. That count leaves out K.", "No moments survive from a start with parallel spins.", "The band gap is indirect, from the zone-boundary point k = (0.5, 0, 0) to a point near k = (0.28, 0.04, 0.34). The least direct gap lies at the zone-boundary point k = (0.5, 0, 0). Here k is in the reciprocal axes of the conventional cell."], "on_the_method": {"known_error": "On compounds with a large volume per atom in our tests, it missed measured formation enthalpies by 0.06 eV per atom and volumes by 1.7% on average. Its competing phases and elements may have used any of our builds. Put on one zero, their energies agreed within 0.13 meV per atom in nine of ten, but about one magnetic run in fifty ended in another state."}}, "run_times": {"relaxation_and_ground_state": ["The learned potential PET-MAD, first guess at the structure, which DFT may not use (12 atoms): 11 s on 4 vCPUs (Intel Xeon).", "r²SCAN+rVV10 single point, 2 runs (12 atoms): 9 s (3×3×3 k-mesh) and 25 s (36 k-points, spin-polarised) on 4 vCPUs (Intel Xeon).", "r²SCAN+rVV10 single point (12 atoms, 96 k-points): 5 s on 16 vCPUs (AMD EPYC).", "r²SCAN+rVV10 relaxation (12 atoms, 36 k-points, 6 steps): 12 s on 16 vCPUs (Intel Xeon).", "r²SCAN+rVV10 single point with band energies, 3 runs (12 atoms, 36 k-points): from 7 s (bands at 40 k-points) to 11 s (bands at 89 k-points) on 16 vCPUs (Intel Xeon), summing to 26 s.", "r²SCAN+rVV10+SOC single point with band energies (12 atoms, 3×3×3 k-mesh, bands at 14 k-points): 15 s on 16 vCPUs (Intel Xeon).", "Together these used 18 vCPU-minutes."]}}